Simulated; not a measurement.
{"formula": "NaSbTeO6", "space_group": "P-31c", "property": "relaxed structure and formation energy", "method": {"name": "r²SCAN", "program": "our DFT code", "known_error": "On oxides and halides in our tests, it missed measured formation enthalpies by 0.07 eV per atom and volumes by 1% on average. Its competing phases and elements may have used any of our builds. Put on one zero, their energies agreed within 0.13 meV per atom in nine of ten, but about one magnetic run in fifty ended in another state."}, "notes": ["A learned potential took the relaxation's first steps, and DFT finished it. No distortion of lower symmetry was looked for, except any that an order of spins or orbitals brings, so the crystal may be unstable against one.", "The values with spin–orbit coupling rest on a further run, with no atom moved. All the others leave it out. In our tests on six compounds, our DFT code and VASP differed by 0.01 eV per atom on average in the coupling's effect on the formation energy.", "The hull is built from a list of measured and predicted phases of these elements, in the same method. Most of those were relaxed by a learned potential and then loosely by DFT, which in a few left the potential's cell as it was.", "The formation energy is relative to bcc Na, rhombohedral Sb, trigonal Te and O₂ molecules.", "Our list of phases has no other structure of this formula, so none was compared.", "The gap in r²SCAN is typically 20 to 30% too narrow, by our tests."], "structure": {"cell": {"a": 5.219, "c": 10.25}, "sites": [["Na", "2b", 0, 0, 0], ["Sb", "2c", "1/3", "2/3", 0.25], ["Te", "2d", "2/3", "1/3", 0.25], ["O", "12i", 0.0085, 0.3787, 0.6443]], "relaxed_in": "r²SCAN", "before_relaxation": {"source": "a calculated one from the Alexandria database", "space_group": "P-31c", "cell": {"a": 5.287, "c": 10.529}, "sites": [["Na", "2b", 0, 0, 0], ["Sb", "2c", "1/3", "2/3", 0.25], ["Te", "2d", "2/3", "1/3", 0.25], ["O", "12i", 0.0083, 0.3799, 0.645]]}}, "values": {"formation_energy_eV_per_atom": -1.466, "energy_above_hull_meV_per_atom": 0, "cohesive_energy_eV_per_atom": 4.01, "band_gap_eV": 3.28, "gap_is_direct": false, "least_direct_gap_eV": 3.49, "density_g_per_cm3": 5.06, "volume_Å3_per_atom": 13.43, "magnetic_order": "none", "formation_energy_with_spin_orbit_eV_per_atom": -1.454, "band_gap_with_spin_orbit_eV": 3.29, "least_direct_gap_with_spin_orbit_eV": 3.49, "dimensions_of_bonding": 3, "is_polar": false, "nearest_neighbours_Å": {"Te–O": 1.94, "Sb–O": 2.0, "Na–O": 2.45}, "neighbours": {"Na": "6 O at 2.45 Å [NaO₆ octahedron]", "Sb": "6 O at 2.00 Å [SbO₆ octahedron, angles 79 to 96°]", "Te": "6 O at 1.94 Å [TeO₆ octahedron, angles 82 to 96°]", "O": "1 Te at 1.94 Å, 1 Sb at 2.00 Å (Te–O–Sb 100°) and 1 Na at 2.45 Å"}, "shortest_distances_of_other_pairs_Å": {"Na–Sb": 3.96}, "lowest_mixture_of_other_formulas": [{"formula": "NaSb3O8", "space_group": "C2/c", "share_of_atoms": 0.444, "formation_energy_eV_per_atom": -1.606, "structure_is_by_analogy": true}, {"formula": "Na2Te2O7", "space_group": "Imma", "share_of_atoms": 0.407, "formation_energy_eV_per_atom": -1.382, "structure_is_from": "the Materials Project"}, {"formula": "TeO3", "space_group": "R-3c", "share_of_atoms": 0.148, "formation_energy_eV_per_atom": -0.932, "structure_is_from": "the Materials Project"}], "energy_above_that_mixture_meV_per_atom": -51}, "notes_on_the_results": {"notes": ["Through its 6 O, Na shares corners with 6 Sb and 6 Te. Through its 6 O, Sb shares edges with 3 Te, and corners with 6 Na. Through its 6 O, Te shares edges with 3 Sb, and corners with 6 Na.", "The relaxed crystal is itself among the listed phases, one from Alexandria.", "No moments survive from a start with parallel spins.", "The band gap is indirect, from a point near k = (0.66, −0.33, 0.48) to Γ. The least direct gap lies at Γ. Here k is in the reciprocal axes of the conventional cell."]}, "run_times": {"relaxation_and_ground_state": ["The learned potential PET-MAD, first guess at the structure, which DFT may not use (18 atoms): 13 s on 4 vCPUs (AMD EPYC).", "Our DFT code, r²SCAN single point, 3 runs (18 atoms): from 7 s (32 k-points) to 10 s (196 k-points) on 4 vCPUs, summing to 26 s.", "Our DFT code, r²SCAN relaxation (18 atoms, 48 k-points, 6 steps): 9 s on 4 vCPUs (Intel Xeon 6975P-C).", "Our DFT code, r²SCAN single point with band energies, 3 runs (18 atoms, 48 k-points): from 8 s (bands at 21 k-points) to 10 s (bands at 15 k-points) on 4 vCPUs, summing to 28 s.", "Our DFT code, r²SCAN+SOC single point with band energies (18 atoms, 32 k-points, bands at 10 k-points): 37 s on 4 vCPUs (AMD EPYC 7R43).", "Together these used 7.5 vCPU-minutes."]}}